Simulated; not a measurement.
{"formula": "SrGdCuTe2Se", "space_group": "Cmcm", "property": "effective masses", "method": {"name": "r²SCAN+rVV10 without spin–orbit coupling or phonons, as the bare bands' conductivity masses, averaged over each edge's carriers at 300 K", "program": "The DFT code and BoltzTraP2 26.3.1", "known_error": "We have no test on magnets, whose masses depend strongly on the functional."}, "notes": ["A carrier's mass is the harmonic mean over directions.", "The distance to the next band is the least at one k-point, among the states within 0.1 eV of the edge.", "Spin–orbit coupling on its heavy atoms can change the masses markedly.", "The moments are held in their order, which a real crystal may have lost at 300 K. Another order, even of nearly the same energy, can halve or double a heavy mass.", "Coordinates of k are in the reciprocal axes of the conventional cell.", "The remaining notes are on the crystal's structure and ground state.", "Without spin–orbit coupling, a narrow gap in r²SCAN+rVV10 of a compound of Sb, Te, Hg or Tl can be too wide as well as too narrow.", "With spin–orbit coupling a gap in r²SCAN+rVV10 is usually too narrow, so it needn't be nearer the real one than the gap without.", "r²SCAN+rVV10 can choose the wrong magnetic order, or give one to a crystal that really has none."], "caution": "The crystal's structure or ground state is in some doubt; see the notes after the results.", "values": {"electron_mass_mₑ": 0.54, "electron_masses_by_direction_mₑ": {"along a": 0.29, "along b": 0.76, "along c": 1.4}, "electron_density_of_states_mass_mₑ": 0.65, "effective_density_of_conduction_states_at_300_K_per_cm3": 1.3e+19, "conduction_bottom_at": "zone-boundary point k = (0, 1, 0)", "distance_to_the_next_conduction_band_of_its_spin_eV": 0.5, "hole_mass_mₑ": 0.6, "hole_masses_by_direction_mₑ": {"along a": 0.35, "along b": 0.66, "along c": 1.6}, "hole_density_of_states_mass_mₑ": 0.89, "effective_density_of_valence_states_at_300_K_per_cm3": 2.1e+19, "valence_top_at": "Γ", "distance_to_the_next_valence_band_of_its_spin_eV": 0.0}, "structure": {"cell": {"a": 4.273, "b": 14.283, "c": 10.814}, "sites": [["Sr", "4c", 0, 0.2688, 0.25], ["Gd", "4a", 0, 0, 0], ["Cu", "4c", 0, 0.5259, 0.25], ["Te", "8f", 0, 0.3541, 0.5666], ["Se", "4c", 0, 0.93, 0.25]], "relaxed_in": "r²SCAN+rVV10", "starting_structure": "a calculated one from the Open Quantum Materials Database"}, "ground_state": {"method": "r²SCAN+rVV10", "program": "dft", "energy_above_hull_meV_per_atom": 6, "magnetic_order": "antiferromagnetic", "kind_of_order_is_decided_in_this_method": false}, "notes_on_the_results": {"notes": ["The remaining notes are on the crystal's structure and ground state.", "The magnetic order is undecided, since the lowest states are too close to rank with confidence.", "The gap depends on the order: in r²SCAN+rVV10 and on the same k-points, another state, with a net moment of 7.0 μB per formula unit, has a gap that is 0.18 eV narrower."]}, "run_times": {"this_property": ["r²SCAN+rVV10 single point with band energies, 6 runs (12 atoms, 108 k-points, spin-polarised): from 41 s (bands at 256 k-points) to 99 s (bands at 320 k-points) on 16 vCPUs (Intel Xeon), summing to 6.8 min.", "BoltzTraP2, band interpolation and Boltzmann transport (12 atoms, 10 bands, 682 irreducible k-points): 19 s on 4 vCPUs (AMD EPYC).", "Together these used 1.8 vCPU-hours."]}}